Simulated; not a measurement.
{"formula": "Np(HPO3)2", "space_group": "C2/m", "property": "band gap", "method": {"name": "HSE06, without phonons or spin–orbit coupling", "program": "dft", "known_error": "We have no test on such magnets, and in our tests on four magnetic dioxides of actinides HSE06 missed the measured gap by 0.3 eV on average."}, "notes": ["Whether the gap is direct is judged in the zone of the magnetic cell, which is twice as large as the crystal's primitive cell and folds its bands.", "Spin–orbit coupling, which is left out, splits a partly filled f shell, and may change this gap markedly.", "The remaining notes are on the crystal's structure and ground state.", "A partly filled 5f shell has several states in r²SCAN, and a calculation can end in one that is up to 0.1 eV per atom above the lowest, with another gap and another ranking of the magnetic orders. An order of the 5f electrons can distort a crystal far more here than it really does: in our tests it strained a cubic one by 3.5%.", "The ground state's moments on neptunium are the spins alone, without the orbital moments that spin–orbit coupling brings. The real moments on neptunium, and their order, may be quite different, or they may vanish.", "r²SCAN puts the filled 5f levels of neptunium too high and the empty ones too low, so the real gap may be much wider than r²SCAN's, as it was by 1.5 to 2 eV in our tests of three dioxides.", "r²SCAN+rVV10 can choose the wrong magnetic order, or give one to a crystal that really has none."], "caution": "Some of these results are doubtful; see the notes after them.", "structure": {"cell": {"a": 9.922, "b": 5.728, "c": 5.207, "beta": 90.91}, "sites": [["Np", "2a", 0, 0, 0], ["H", "4i", 0.3427, 0, 0.5911], ["P", "4i", 0.3324, 0, 0.323], ["O", "4i", 0.1821, 0, 0.255], ["O", "8j", 0.098, 0.2794, 0.7712]], "relaxed_in": "r²SCAN+rVV10", "starting_structure": "a calculated one, made by putting other elements into a structure from the Materials Project or the Crystallography Open Database and relaxing it with the learned potential PET-OMat"}, "values": {"band_gap_eV": 3.92, "gap_type": "indirect, but nearly direct", "least_direct_gap_eV": 3.94, "band_gap_with_spin_orbit_eV": null}, "ground_state": {"method": "r²SCAN+rVV10", "program": "dft", "energy_above_hull_meV_per_atom": 55, "band_gap_eV": 1.53, "band_gap_with_spin_orbit_eV": 1.61, "magnetic_order": "antiferromagnetic"}, "notes_on_the_results": {"notes": ["HSE06's state is the lower of two that were found with the d or f orbitals filled differently, by 12 meV per atom.", "HSE06 with spin–orbit coupling isn't set up here for magnets. The change that the coupling makes in r²SCAN+rVV10 would leave a gap of 4.00 eV, but what it does to this partly filled shell there needn't hold in HSE06.", "The remaining notes are on the crystal's structure and ground state.", "The crystal's relaxation began in space group P-3m1 with 11 atoms in the primitive cell, and didn't keep that symmetry."]}, "run_times": {"this_property": ["HSE06 single point with band energies, 2 runs (22 atoms, 30 k-points, bands at 5 k-points, spin-polarised): 5.0 to 5.8 min each on 16 vCPUs (AMD EPYC).", "PBEsol+U single point, 2 runs (22 atoms, 12 k-points, spin-polarised): 6 to 18 s each on 4 vCPUs (AMD EPYC).", "PBEsol+U search for the lowest filling of the orbitals (22 atoms, 12 k-points, spin-polarised, light settings): 83 s on 4 vCPUs (AMD EPYC).", "Together these used 3.0 vCPU-hours."]}}